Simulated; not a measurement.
{"formula": "Cu3ScS3", "space_group": "R-3", "property": "electronic permittivity and Born charges", "method": {"name": "HSE06 perturbation theory, with the ions held, on the structure from r²SCAN", "program": "dft", "known_error": "In our tests of HSE06 on 19 crystals without moments, the electronic permittivity was typically 2% from the measured one, and at worst 35% too low."}, "notes": ["The indices and the reflectance, at normal incidence, hold well below the gap and above the vibrations, and the polarisability is by Clausius and Mossotti's relation. A single permittivity is a mean over directions, and the single index and the reflectance follow from the mean electronic permittivity. The principal indices are listed lowest first, and the birefringence is their spread.", "Tensors have x along a and y in the plane of a and b, and a Born tensor is that of the atom at its site's listed position, with a row for each direction of the field.", "The structure's stability wasn't tested in HSE06.", "The remaining notes are on the crystal's structure and ground state.", "r²SCAN puts Cu's and Ag's filled d levels too high, so such a compound's gap is typically 0.6 to 1.1 eV too narrow, and can close."], "caution": "Some of these results are doubtful; see the notes after them.", "structure": {"cell": {"a": 6.534, "c": 18.449}, "sites": [["Cu", "18f", 0.0001, 0.335, 0.1239], ["Sc", "6c", 0, 0, 0.3337], ["S", "18f", 0.0014, 0.3388, 0.9204]], "relaxed_in": "r²SCAN", "starting_structure": "a calculated one from the Materials Project"}, "values": {"electronic_permittivity": 8.43, "refractive_index": 2.9, "principal_refractive_indices": [2.838, 2.838, 3.029], "birefringence": 0.192, "reflectance_below_the_gap": 0.238, "electronic_polarisability_Å3_per_formula_unit": 19.3, "electronic_permittivity_tensor": [[8.05, 0, 0], [0, 8.05, 0], [0, 0, 9.18]], "born_charges_e": [{"site": "Cu", "mean": 0.75, "tensor": [[0.81, 0.07, -0.01], [0.06, 0.69, 0.1], [-0.04, 0.17, 0.74]]}, {"site": "Sc", "mean": 4.57, "tensor": [[4.35, 0, 0], [0, 4.35, 0], [0, 0, 5.02]]}, {"site": "S", "mean": -2.27, "tensor": [[-2.51, -0.45, 0.3], [-0.44, -1.89, -0.48], [0.41, -0.67, -2.41]]}]}, "ground_state": {"method": "r²SCAN", "program": "dft", "energy_above_hull_meV_per_atom": 10, "magnetic_order": "none"}, "notes_on_the_results": {"notes": ["Where the gap without exact exchange is narrow or closed, as it is here, HSE06's electronic permittivity can be far off."]}, "run_times": {"this_property": ["HSE06 single point (14 atoms, 50 k-points): 20 s on 16 vCPUs (AMD EPYC).", "HSE06 DFPT permittivity and Born charges with their ground state (14 atoms, 50 k-points, further k-points of its own for the field's response): 73 s on 32 vCPUs (AMD EPYC).", "Together these used 44 vCPU-minutes."]}}